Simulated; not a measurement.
{"formula": "C12H10Dy2O16", "space_group": "P-1", "property": "refractive index and optical absorption", "method": {"name": "r²SCAN+rVV10 by independent particles, moved to HSE06's gap, without excitons, local fields, phonons or spin–orbit coupling", "program": "our DFT code"}, "notes": ["Local fields, which are strong in a molecule or a molecular ion, would lower the index most along its bonds, and can halve the birefringence, though they hardly changed a carbonate's. The 4f electrons of Dy are held in the core, so every transition from or to them is missing, and the real crystal can absorb light below these onsets.", "Coordinates of k are in the reciprocal axes of the conventional cell.", "The remaining notes are on the crystal's structure and ground state.", "Dy is calculated as trivalent, with its 4f electrons held in the core, so their moment and levels are left out. Its PAW file is pslibrary's, regenerated with an added f projector that was set by agreement with VASP.", "The gap in r²SCAN+rVV10 is usually too narrow, but the 4f levels that are left out, above all Pr's and Tb's, can really lie inside a wide gap, and make the real one narrower still."], "values": {"refractive_index_at_long_wavelengths": 1.73, "electronic_permittivity": 2.99, "refractive_index_at_589_nm": 1.76, "refractive_index_at_589_nm_by_polarisation": {"at 37° from a": 1.63, "at 20° from c": 1.79, "at 43° from b": 1.85}, "birefringence_at_long_wavelengths": 0.193, "birefringence_at_589_nm": 0.219, "abbe_number": 30, "onset_of_direct_absorption_at_1_per_μm_eV": 4.72, "onset_above_band_gap_eV": 0.02, "onset_of_direct_absorption_at_10_per_μm_eV": 4.8, "direct_absorption_at_589_nm_per_μm": 0, "efficiency_of_an_ideal_solar_cell_0.5_μm_thick_by_direct_absorption_percent": 0.0}, "structure": {"cell": {"a": 6.016, "b": 8.541, "c": 8.862, "alpha": 110.51, "beta": 111.39, "gamma": 90.85}, "sites": [["Dy", "2i", 0.1937, 0.1473, 0.314], ["H", "2i", 0.0155, 0.1622, 0.6003], ["H", "2i", 0.1723, 0.7747, 0.5361], ["H", "2i", 0.2856, 0.8645, 0.9704], ["H", "2i", 0.2493, 0.5187, 0.171], ["H", "2i", 0.3121, 0.7765, 0.7881], ["C", "2i", 0.1808, 0.2061, 0.9361], ["C", "2i", 0.3519, 0.3555, 0.97], ["C", "2i", 0.3624, 0.5109, 0.0979], ["C", "2i", 0.3874, 0.5356, 0.51], ["C", "2i", 0.4919, 0.3439, 0.8714], ["C", "2i", 0.493, 0.8212, 0.2594], ["O", "2i", 0.0226, 0.8227, 0.5106], ["O", "2i", 0.041, 0.1212, 0.7787], ["O", "2i", 0.1802, 0.173, 0.0627], ["O", "2i", 0.1996, 0.8183, 0.8425], ["O", "2i", 0.1909, 0.4385, 0.4275], ["O", "2i", 0.4159, 0.9357, 0.2031], ["O", "2i", 0.4566, 0.1685, 0.5872], ["O", "2i", 0.4245, 0.6904, 0.609]], "relaxed_in": "r²SCAN+rVV10", "starting_structure": "a measured one from the Crystallography Open Database"}, "ground_state": {"method": "r²SCAN+rVV10", "program": "our DFT code", "energy_above_hull_meV_per_atom": 85, "magnetic_order_without_4f_moments": "none"}, "notes_on_the_results": {"notes": ["Every transition is moved up by 1.03 eV, which makes the least direct gap 4.72 eV, as in HSE06. The band gap in HSE06 is 4.70 eV, and without phonons nothing is absorbed between the two.", "The transition across r²SCAN+rVV10's least direct gap, at the zone-boundary point k = (0, 0.5, 0), is weak: its Kane energy 2|p|²/m is 0.41 eV, as a mean over polarisations. No transition at that point up to 3.0 eV higher has a mean Kane energy of 1 eV. But absorption is strong just above that gap, so the transition across the least direct gap doesn't describe the edge.", "Some polarisation reaches 1 per μm at 4.72 eV, and at 5.23 eV all of them do, a spread of 0.50 eV. The first polarisation lies at 32° from c and the last at 56° from c, 87° apart.", "Up to 12 eV, the mean ε₂, smoothed, has 6 peaks, of which the lowest in energy and the most prominent are 2.4 at 5.1 eV, 2.3 at 5.6 eV, 1.7 at 7.0 eV and 2.1 at 10.8 eV.", "The onsets share the error of HSE06's gap. In our tests on crystals other than halides to which it gave 4 to 6 eV, HSE06 missed 14 measured band gaps by 0.4 eV on average, nearly always too narrow, and 28 edges of absorption by as much, either way."], "on_the_method": {"known_error": "We have no test with 4f electrons held in the core, and in our tests on 54 other crystals with direct gaps over 1.2 eV, it missed the refractive index measured below the gap by 3% on average."}}, "run_times": {"this_property": ["Our DFT code, HSE06 single point with band energies (40 atoms, 18 k-points, bands at 6 k-points): 4.4 min on 16 vCPUs (AMD EPYC).", "Our DFT code, r²SCAN+rVV10 single point with independent-particle optics, 2 runs (40 atoms, 48 k-points): 29 s (1 k-point for the optics, 71 empty bands) and 4.7 min (106 empty bands) on 16 vCPUs (AMD EPYC).", "Together these used 2.6 vCPU-hours."]}}